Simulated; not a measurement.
{"formula": "PdSnBi", "space_group": "F-43m", "property": "Bader charges", "method": {"name": "r²SCAN+rVV10, with Bader's analysis of the density", "program": "our DFT code", "known_error": "In our tests on over 100 crystals, our DFT code's and VASP's mean charges of an element differed by 0.01 e in the median, and by about 0.3 e at most, in perchlorates, where our DFT code's match a calculation with all the electrons."}, "notes": ["A Bader charge is not an oxidation state: in a salt it's usually smaller, and in an alloy it also counts how the atoms share the space.", "Our own script averages the atoms' charges, and gives any maximum of the density on a bond between two like atoms of a non-metal or metalloid to those atoms.", "Electrons between the atoms, as in an electride, count as an atom's unless the density has a maximum there.", "The values leave out spin–orbit coupling."], "values": {"mean_charges_e": {"Pd": -0.64, "Sn": 0.36, "Bi": 0.27}, "mean_basin_volumes_Å3": {"Pd": 20.9, "Sn": 24.7, "Bi": 27.4}}, "structure": {"cell": {"a": 6.635}, "sites": [["Pd", "4a", 0, 0, 0], ["Sn", "4c", 0.25, 0.25, 0.25], ["Bi", "4d", 0.75, 0.75, 0.75]], "relaxed_in": "r²SCAN+rVV10", "starting_structure": "a calculated one from the Alexandria database"}, "ground_state": {"method": "r²SCAN+rVV10", "program": "our DFT code", "energy_above_hull_meV_per_atom": 125, "magnetic_order": "none"}, "run_times": {"this_property": ["Our DFT code, r²SCAN+rVV10 single point with Bader charges (3 atoms, 14×14×14 k-mesh): 24 s on 4 vCPUs (Intel Xeon)."]}}